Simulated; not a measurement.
{"formula": "Sr2Pd4As3P", "space_group": "P-4m2", "property": "electric field gradients and quadrupole couplings", "method": {"name": "r²SCAN", "program": "dft", "known_error": "In our tests on 74 crystals, 83 quadrupole couplings of various elements lay typically 10% from the measured ones, and within 25% four times in five, though small ones can be far off."}, "notes": ["The gradients are for atoms at rest. Vzz is the tensor's principal value of largest size. A coupling is the size of eQVzz/h, for the isotope's tabulated quadrupole moment Q (Stone, IAEA, INDC(NDS)-0833, 2021). A site's number counts its element's sites in the structure's order."], "caution": "Some of these results are doubtful; see the notes after them.", "values": {"sites": {"Sr": {"Vzz_1e21_V_per_m2": -0.31, "asymmetry": 0.26, "isotope": "87Sr", "quadrupole_coupling_size_MHz": 2.26, "highest_NQR_line_MHz": 0.374}, "Pd1": {"Vzz_1e21_V_per_m2": null}, "Pd2": {"Vzz_1e21_V_per_m2": null}, "Pd3": {"Vzz_1e21_V_per_m2": null}, "As1": {"Vzz_1e21_V_per_m2": -13.2, "asymmetry": 0.0, "Vzz_axis": "along c", "isotope": "75As", "quadrupole_coupling_size_MHz": 99.0, "highest_NQR_line_MHz": 49.5}, "As2": {"Vzz_1e21_V_per_m2": 3.47, "asymmetry": 0.2, "Vzz_axis": "along c (towards a neighbouring Pd)", "isotope": "75As", "quadrupole_coupling_size_MHz": 26.1, "highest_NQR_line_MHz": 13.1}, "P": {"Vzz_1e21_V_per_m2": -4.67, "asymmetry": 0.0}}}, "structure": {"cell": {"a": 4.429, "c": 9.977}, "sites": [["Sr", "2g", 0, 0.5, 0.255], ["Pd", "1a", 0, 0, 0], ["Pd", "1b", 0.5, 0.5, 0], ["Pd", "2g", 0, 0.5, 0.613], ["As", "1c", 0.5, 0.5, 0.5], ["As", "2g", 0, 0.5, 0.8671], ["P", "1d", 0, 0, 0.5]], "relaxed_in": "r²SCAN", "starting_structure": "a calculated one from the Alexandria database"}, "ground_state": {"method": "r²SCAN", "program": "dft", "energy_above_hull_meV_per_atom": 30, "magnetic_order": "none"}, "notes_on_the_results": {"notes": ["In 10²¹ V/m², Vzz comes out as +1.48 (asymmetry 0.00) at Pd1, +1.19 (asymmetry 0.00) at Pd2 and +0.18 (asymmetry 0.53) at Pd3. That isn't given as a value, since it's what is left of large parts that cancel, on which our codes have disagreed.", "By Löwdin's projections, As1's p orbital along the axis of Vzz holds 1.31 electrons, and the two across it 1.09 each on average; As2's p orbital along the axis of Vzz holds 1.18 electrons, and the two across it 1.25 each on average. These counts move charge from anions to cations, so they compare only between sites with like neighbours, and to about 0.03 electron. In our tests such counts followed large changes of a gradient, but not always those of about 10%.", "At Sr and P, a coarser mesh of k-points may change the gradient by up to a quarter, or by 0.04 × 10²¹ V/m² where it is small."]}, "run_times": {"this_property": ["r²SCAN single point with electric field gradients (10 atoms, 2,028 k-points): 31 s on 16 vCPUs (AMD EPYC).", "r²SCAN single point with electric field gradients (10 atoms, 968 k-points): 65 s on 4 vCPUs (AMD EPYC).", "r²SCAN single point (10 atoms, 432 k-points): 54 s on 4 vCPUs (AMD EPYC).", "Together these used 16 vCPU-minutes."]}}